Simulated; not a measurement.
{"formula": "La2MgCrO6", "space_group": "P-1", "property": "band gap", "method": {"name": "HSE06, without phonons or spin–orbit coupling", "program": "dft", "known_error": "In our tests on 44 magnetic insulators of 3d metals, HSE06 missed the measured gap, mostly an edge of absorption, by 0.7 eV on average, and was usually too wide."}, "notes": ["Whether the gap is direct is judged in the zone of the magnetic cell, which is twice as large as the crystal's primitive cell and folds its bands.", "The remaining notes are on the crystal's structure and ground state.", "r²SCAN+U can choose the wrong magnetic order, or give one to a crystal that really has none.", "With a U, an order of the d orbitals can distort a crystal far more than it really does."], "structure": {"cell": {"a": 5.44, "b": 5.469, "c": 5.502, "alpha": 60.39, "beta": 60.67, "gamma": 89.81}, "sites": [["La", "2i", 0.2437, 0.743, 0.5056], ["Mg", "1a", 0, 0, 0], ["Cr", "1e", 0.5, 0.5, 0], ["O", "2i", 0.2147, 0.2995, 0.0047], ["O", "2i", 0.2215, 0.2982, 0.4896], ["O", "2i", 0.334, 0.8133, 0.9313]], "relaxed_in": "r²SCAN+U (U = 1 eV on Cr)", "starting_structure": "a calculated one from the Materials Project"}, "values": {"band_gap_eV": 2.45, "gap_type": "direct", "least_direct_gap_eV": 2.45, "sizes_of_the_largest_moments_within_atomic_spheres_μB": {"Cr": 1.66}}, "ground_state": {"method": "r²SCAN+U", "program": "dft", "energy_above_hull_meV_per_atom": 0, "band_gap_eV": 0.83, "magnetic_order": "antiferromagnetic"}, "notes_on_the_results": {"notes": ["The remaining notes are on the crystal's structure and ground state.", "The crystal's relaxation began in space group R-3 with 10 atoms in the primitive cell, and didn't keep that symmetry."]}, "run_times": {"this_property": ["HSE06 single point with band energies (20 atoms, 32 k-points, bands at 3 k-points, spin-polarised): 56 s on 16 vCPUs (AMD EPYC)."]}}